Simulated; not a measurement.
{"formula": "ZrTiPt", "space_group": "Imma", "property": "magnetic ground state among collinear orders", "method": {"name": "r²SCAN", "program": "dft", "known_error": "On metals with no moment on V to Ni or in an f shell in our tests, it told rightly whether a magnet has a net moment or is an antiferromagnet in 4 of 7, gave moments to 7 of 18 that have no magnetic order, and made weak magnets' moments several times too large. Its competing phases and elements may have used any of our builds. Put on one zero, their energies agreed within 0.13 meV per atom in nine of ten, but about one magnetic run in fifty ended in another state."}, "notes": ["The moments are spins alone, and a site's is that within a sphere whose radius is about 0.4 of its atom's shortest bond.", "The values with spin–orbit coupling rest on a further run, with no atom moved and the spins started along c. All the others leave it out."], "caution": "Some of these results are doubtful; see the notes after them.", "structure": {"cell": {"a": 5.319, "b": 5.444, "c": 7.404}, "sites": [["Zr", "4e", 0, 0.25, 0.6258], ["Ti", "4c", 0.25, 0.25, 0.25], ["Pt", "4a", 0, 0, 0]], "relaxed_in": "r²SCAN", "starting_structure": "a calculated one from the Alexandria database"}, "values": {"magnetic_order": "antiferromagnetic", "kind_of_order_is_decided_in_this_method": false, "net_moment_μB_per_formula_unit": 0.0, "site_moments_μB": {"Zr": [0.21, -0.21], "Ti": [0.21, -0.21]}, "with_spin_orbit": {"sizes_of_spin_moments_μB": {"Zr": 0.18, "Ti": 0.17}}, "without_it_on_the_same_k_points": {"sizes_of_spin_moments_μB": {"Zr": 0.21, "Ti": 0.21}}, "list_of_orders": [{"order": "the ground state's order (spins opposed in all of the Ti–Zr pairs at 3.16 Å and all of the Ti–Ti pairs at 4.59 Å)", "energy_meV_per_magnetic_atom": -2.0}, {"order": "parallel spins (no moment on Zr)", "energy_meV_per_magnetic_atom": 0}, {"order": "spins opposed in half of the Ti–Ti pairs at 4.59 Å (no moment on Zr)", "energy_meV_per_magnetic_atom": 0.3}]}, "ground_state": {"method": "r²SCAN", "program": "dft", "energy_above_hull_meV_per_atom": 30}, "notes_on_the_results": {"notes": ["By their coarse meshes of k-points, the list's energies can be several meV off.", "The magnetic order is undecided, since the lowest states are too close to rank with confidence. The values are for one of them. Spins are parallel out to 3.08 Å, and opposed in all of the Ti–Zr pairs at 3.17 Å and in none of the Zr–Zr pairs at 3.23 Å. The spins form alternating (010) layers, 2.7 Å apart. DFT often gives a metal weak moments that the real one lacks, so this one's may not be real.", "This is the lowest state found from eight collinear starts. The list's distances and energies, per Zr or Ti atom, are from rougher runs with fewer k-points, on the structure relaxed from parallel spins. With the two compared states relaxed and with the full k-points, this state lies 2.9 meV per Zr or Ti atom below parallel spins. The list leaves out the state without moments, which lies at +2.4."]}}